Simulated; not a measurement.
{"formula": "Ag4In3Sn2", "space_group": "C2/m", "property": "Bader charges", "method": {"name": "r²SCAN, with Bader's analysis of the density", "program": "our DFT code", "known_error": "In our tests on over 100 crystals, our DFT code's and VASP's mean charges of an element differed by 0.01 e in the median, and by about 0.3 e at most, in perchlorates, where our DFT code's match a calculation with all the electrons."}, "notes": ["Sites are numbered by element in the order of the structure's list, and are given only where an element's atoms differ by 0.05 e or more.", "A Bader charge is not an oxidation state: in a salt it's usually smaller, and in an alloy it also counts how the atoms share the space.", "Our own script averages the atoms' charges, and gives any maximum of the density on a bond between two like atoms of a non-metal or metalloid to those atoms.", "Electrons between the atoms, as in an electride, count as an atom's unless the density has a maximum there.", "The values leave out spin–orbit coupling.", "The remaining notes are on the crystal's structure and ground state.", "r²SCAN puts grey tin, the reference for Sn, about 0.1 eV per atom too far below white tin, the metal (against the real difference in Mehl et al., arXiv:2010.07168). So a metal's formation energy can be about 0.1 eV too high for each Sn atom, as our fit to measured intermetallics also finds, with a wide scatter. That changes its energy above the hull only where elemental Sn is a competing phase."], "values": {"mean_charges_e": {"Ag": -0.3, "In": 0.32, "Sn": 0.11}, "charges_of_unlike_sites_e": {"In1": 0.37, "In2": 0.3}, "mean_basin_volumes_Å3": {"Ag": 21.4, "In": 23.6, "Sn": 25.8}}, "structure": {"cell": {"a": 9.882, "b": 4.558, "c": 9.65, "beta": 106.77}, "sites": [["Ag", "4i", 0.1086, 0, 0.6271], ["Ag", "4i", 0.353, 0, 0.8655], ["In", "2a", 0, 0, 0], ["In", "4i", 0.3757, 0, 0.5678], ["Sn", "4i", 0.3452, 0, 0.1752]], "relaxed_in": "r²SCAN", "starting_structure": "a calculated one from the Alexandria database"}, "ground_state": {"method": "r²SCAN", "program": "our DFT code", "energy_above_hull_meV_per_atom": 112, "magnetic_order": "none"}, "run_times": {"this_property": ["Our DFT code, r²SCAN single point with Bader charges (9 atoms, 480 k-points): 12 s on 16 vCPUs (AMD EPYC)."]}}